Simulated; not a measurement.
{"material": "monolayer α-In₂Se₃ (tetrahedral In down) on Tl(0001)", "family": "contacts to monolayer semiconductors", "design": {"channel": "tetra-down-In2Se3", "contact": "Tl", "face": null}, "system": "monolayer α-In₂Se₃ (tetrahedral In down) on Tl(0001)", "channel": "α-In₂Se₃ (tetrahedral In down)", "contact": "Tl", "contact_structure": "hcp", "contact_face": "(0001)", "method": "One unstrained sheet on a slab of the contact, relaxed in r²SCAN+rVV10 by our DFT code, with 0.1 eV of Gaussian smearing, from a structure that the learned potential PET-MAD had chosen and relaxed. The Fermi level and the electrostatic potential are from r²SCAN+rVV10 single points in our DFT code. The work of separation is from r²SCAN+rVV10 single points on the whole and its two parts, in our DFT code. The free sheet's HSE06 band edges, from our DFT code, with corrections for spin–orbit coupling and the k-mesh from r²SCAN+rVV10 in VASP 6.6.1 (our patched build), are placed by the electrostatic potential at the sheet's innermost atoms. The values are the cells' weighted mean. The sheet can shift the work function even of this contact's underside, so that is taken from a single point on each bare slab, with the contact's atoms left in place, in r²SCAN+rVV10 in our DFT code. The change in the vacuum level is counted from that bare underside too, so it includes any change that the sheet makes by moving the contact's top atoms.", "check_against_measurements": {"summary": "Against published spectra of 18 monolayers on clean conductors (such as those of Bruix et al.), hole barriers were 0.20 eV off (root mean square, and 0.64 at worst), and the change from one channel to another 0.13 eV off, while three monolayer transistors' electron barriers (Xing et al. and Liu et al.) were 0.16 to 0.63 eV under the calculated ones. The change from one contact to another is much less sure: in those spectra it was 0.23 eV off, no better than predicting no change (0.20), and in devices, mostly of thicker flakes that were calculated as one sheet, it was 0.34 eV off against 0.42, a gain that rests on one laboratory's series, with only 5 of 14 large calculated changes measured at half their size or more. One more measured contact gave no result, as its relaxation didn't settle. A later comparison, with one spectrum each of MoSSe, WSSe, PtTe₂, phosphorene, arsenene and PbI₂ (such as that of Sakano et al.), was worse: their hole barriers were 0.38 eV off (0.73 for phosphorene), and a change of channel 0.41 eV, against 0.73 for predicting none. Beyond those, only the dichalcogenides of Mo and W, PtSe₂, InSe and GaSe were compared. The other properties, the metallic compounds and most of the other contacts weren't.", "properties": {"electron barrier": {"bar": "missed, with an error of 0.23 eV in a change of contact in spectra, against 0.20 for predicting no change, though it met the bar in devices and, over all the spectra, for a change of channel", "least_change_taken_as_resolved": "0.45 eV"}, "hole barrier": {"bar": "missed, with an error of 0.23 eV in a change of contact in spectra, against 0.20 for predicting no change, though it met the bar in devices and, over all the spectra, for a change of channel", "least_change_taken_as_resolved": "0.45 eV"}}, "failed": {"a barrier's change between two contacts, against spectra": "an error in a change of 0.23 eV, against a bar of 0.40 and 0.20 for predicting no change, though it beat that against devices"}}, "limits": "This is an ideal, clean and static contact to an undoped sheet, unlike a metal that is evaporated straight onto one. The free sheet's edges are moved rigidly, which leaves out the contact's screening of the gap and the mixing of their states. Barriers read from transistors can be far lower. Only pure Fe, Co and Ni have spin, and no charge density wave is looked for, though a contact's free top layer can relax into one. A thin slab's work function and the change in its vacuum level swing with its thickness, and the sheet can settle differently on each slab. Here the two slabs' changes are 0.18 eV apart (5.1% of the work function).", "notes": ["its edges are moved with the potential at its middle, so once carriers enter a band that lies on one side, the barriers can be off by about 0.3 eV"], "definitions": "The electron barrier is the sheet's conduction edge less the Fermi level, and the hole barrier the Fermi level less its valence edge. The spacing is between the two facing planes of atoms. The work of separation parts the two without letting either relax.", "free_sheet": {"structure": "α", "lattice_A": [4.028, 4.028], "ionisation_energy_eV": 5.498, "electron_affinity_eV": 3.96}, "values": {"electron_barrier_eV": 0.043, "hole_barrier_eV": 1.495, "work_function_of_slab_underside_eV": 3.554, "vacuum_level_change_on_adding_sheet_eV": 1.832, "rigid_work_of_separation_J_per_m2": 0.377, "spacing_between_outer_planes_A": 3.191}, "cells": [{"contact_thickness": "4 planes", "contact_strains": [-0.0056, -0.0056], "area_A2": 42.15, "weight": 0.5, "values": {"electron_barrier_eV": 0.024, "hole_barrier_eV": 1.513, "work_function_of_slab_underside_eV": 3.443, "vacuum_level_change_on_adding_sheet_eV": 1.923, "rigid_work_of_separation_J_per_m2": 0.373, "spacing_between_outer_planes_A": 3.218}, "largest_force_eV_per_A": 0.001, "structure_from_learned_potential": {"cell_A": [[0.0, 6.976, 0.0], [-6.042, -3.488, 0.0], [0.0, 0.0, 32.415]], "symbols": ["Se", "In", "Se", "In", "Se", "Se", "In", "Se", "In", "Se", "Se", "In", "Se", "In", "Se", "Tl", "Tl", "Tl", "Tl", "Tl", "Tl", "Tl", "Tl", "Tl", "Tl", "Tl", "Tl", "Tl", "Tl", "Tl", "Tl"], "positions_A": [[-4.051, 5.679, 18.642], [-4.041, 8.005, 19.913], [-4.037, 8.009, 22.41], [-2.026, 6.838, 24.12], [-4.039, 5.675, 25.414], [-0.016, 5.668, 18.638], [-0.018, 7.992, 19.913], [-0.009, 8.009, 22.412], [2.002, 6.838, 24.12], [-0.011, 5.676, 25.415], [-2.023, 9.168, 18.643], [-2.039, 11.494, 19.913], [-2.023, 11.497, 22.41], [-0.012, 10.327, 24.122], [-2.026, 9.164, 25.414], [-0.025, 3.49, 15.471], [-3.079, 1.742, 15.358], [-0.025, 0.042, 15.372], [-3.013, -1.749, 15.354], [-5.035, -1.744, 12.539], [-2.014, 0.0, 12.539], [-5.035, 1.744, 12.539], [-2.014, 3.488, 12.539], [0.0, 3.488, 9.803], [-3.021, 1.744, 9.803], [0.0, 0.0, 9.803], [-3.021, -1.744, 9.803], [-5.035, -1.744, 7.0], [-2.014, 0.0, 7.0], [-5.035, 1.744, 7.0], [-2.014, 3.488, 7.0]]}, "structure_after_dft": {"cell_A": [[0.0, 6.976, 0.0], [-6.042, -3.488, 0.0], [0.0, 0.0, 32.415]], "symbols": ["Se", "In", "Se", "In", "Se", "Se", "In", "Se", "In", "Se", "Se", "In", "Se", "In", "Se", "Tl", "Tl", "Tl", "Tl", "Tl", "Tl", "Tl", "Tl", "Tl", "Tl", "Tl", "Tl", "Tl", "Tl", "Tl", "Tl"], "positions_A": [[-4.045, 5.68, 18.575], [-4.04, 8.007, 19.835], [-4.041, 8.004, 22.345], [-2.026, 6.841, 24.031], [-4.04, 5.678, 25.342], [-0.014, 5.676, 18.57], [-0.014, 8.0, 19.837], [-0.013, 8.004, 22.346], [2.002, 6.841, 24.031], [-0.012, 5.678, 25.344], [-2.024, 9.168, 18.574], [-2.03, 11.495, 19.835], [-2.026, 11.492, 22.345], [-0.012, 10.33, 24.031], [-2.026, 9.167, 25.342], [-0.022, 3.486, 15.41], [-3.073, 1.739, 15.332], [-0.019, 0.031, 15.348], [-3.016, -1.753, 15.331], [-5.035, -1.744, 12.584], [-2.014, 0.0, 12.584], [-5.035, 1.744, 12.584], [-2.014, 3.488, 12.584], [0.0, 3.488, 9.925], [-3.021, 1.744, 9.925], [0.0, 0.0, 9.925], [-3.021, -1.744, 9.925], [-5.035, -1.744, 7.158], [-2.014, 0.0, 7.158], [-5.035, 1.744, 7.158], [-2.014, 3.488, 7.158]]}}, {"contact_thickness": "5 planes", "contact_strains": [-0.0056, -0.0056], "area_A2": 42.15, "weight": 0.5, "values": {"electron_barrier_eV": 0.061, "hole_barrier_eV": 1.477, "work_function_of_slab_underside_eV": 3.666, "vacuum_level_change_on_adding_sheet_eV": 1.741, "rigid_work_of_separation_J_per_m2": 0.381, "spacing_between_outer_planes_A": 3.164}, "largest_force_eV_per_A": 0.029, "structure_from_learned_potential": {"cell_A": [[0.0, 6.976, 0.0], [-6.042, -3.488, 0.0], [0.0, 0.0, 35.251]], "symbols": ["Se", "In", "Se", "In", "Se", "Se", "In", "Se", "In", "Se", "Se", "In", "Se", "In", "Se", "Tl", "Tl", "Tl", "Tl", "Tl", "Tl", "Tl", "Tl", "Tl", "Tl", "Tl", "Tl", "Tl", "Tl", "Tl", "Tl", "Tl", "Tl", "Tl", "Tl"], "positions_A": [[-4.053, 5.666, 21.481], [-4.045, 7.991, 22.751], [-4.038, 7.996, 25.248], [-2.025, 6.828, 26.956], [-4.038, 5.665, 28.251], [-0.02, 5.656, 21.478], [-0.022, 7.981, 22.753], [-0.01, 7.996, 25.249], [2.003, 6.828, 26.956], [-0.01, 5.666, 28.251], [-2.027, 9.154, 21.481], [-2.041, 11.48, 22.752], [-2.023, 11.484, 25.248], [-0.011, 10.316, 26.959], [-2.025, 9.153, 28.251], [-0.033, 3.492, 18.336], [-3.096, 1.745, 18.201], [-0.034, 0.053, 18.218], [-3.013, -1.747, 18.196], [-5.035, -1.744, 15.384], [-2.014, 0.0, 15.384], [-5.035, 1.744, 15.384], [-2.014, 3.488, 15.384], [0.0, 3.488, 12.605], [-3.021, 1.744, 12.605], [0.0, 0.0, 12.605], [-3.021, -1.744, 12.605], [-5.035, -1.744, 9.827], [-2.014, 0.0, 9.827], [-5.035, 1.744, 9.827], [-2.014, 3.488, 9.827], [0.0, 3.488, 7.0], [-3.021, 1.744, 7.0], [0.0, 0.0, 7.0], [-3.021, -1.744, 7.0]]}, "structure_after_dft": {"cell_A": [[0.0, 6.976, 0.0], [-6.042, -3.488, 0.0], [0.0, 0.0, 35.251]], "symbols": ["Se", "In", "Se", "In", "Se", "Se", "In", "Se", "In", "Se", "Se", "In", "Se", "In", "Se", "Tl", "Tl", "Tl", "Tl", "Tl", "Tl", "Tl", "Tl", "Tl", "Tl", "Tl", "Tl", "Tl", "Tl", "Tl", "Tl", "Tl", "Tl", "Tl", "Tl"], "positions_A": [[-4.049, 5.66, 21.461], [-4.046, 7.988, 22.732], [-4.041, 7.991, 25.248], [-2.025, 6.83, 26.931], [-4.039, 5.668, 28.244], [-0.019, 5.658, 21.454], [-0.019, 7.98, 22.733], [-0.013, 7.99, 25.248], [2.003, 6.83, 26.93], [-0.011, 5.668, 28.245], [-2.032, 9.149, 21.461], [-2.034, 11.476, 22.732], [-2.026, 11.48, 25.247], [-0.011, 10.32, 26.93], [-2.025, 9.156, 28.244], [-0.017, 3.502, 18.346], [-3.038, 1.758, 18.272], [-0.015, 0.014, 18.289], [-3.04, -1.731, 18.27], [-5.035, -1.744, 15.43], [-2.014, 0.0, 15.43], [-5.035, 1.744, 15.43], [-2.014, 3.488, 15.43], [0.0, 3.488, 12.618], [-3.021, 1.744, 12.618], [0.0, 0.0, 12.618], [-3.021, -1.744, 12.618], [-5.035, -1.744, 9.815], [-2.014, 0.0, 9.815], [-5.035, 1.744, 9.815], [-2.014, 3.488, 9.815], [0.0, 3.488, 6.975], [-3.021, 1.744, 6.975], [0.0, 0.0, 6.975], [-3.021, -1.744, 6.975]]}}], "notes_on_the_results": {"notes": ["the sheet is polar, so its ionisation energy and affinity are those of the side that faces the contact; on the free sheet's far side the vacuum level differs from that side's by +1.36 eV, in r²SCAN+rVV10", "in the slab's own method the sheet's conduction edge lies at −0.12 eV from the Fermi level, so with 0.1 eV of smearing electrons enter that band and hold the Fermi level there; the electron barrier uses HSE06's edge with its spin–orbit shift, which lies at +0.17 eV from that one"]}, "run_times": ["starting structure from the learned potential PET-MAD, 2 runs (31 to 35 atoms): 19 s each on 16 vCPUs (AMD EPYC).", "r²SCAN+rVV10 relaxation in our DFT code, 2 runs (31 to 35 atoms): 126 to 352 s each on 16 vCPUs (AMD EPYC, Intel Xeon).", "r²SCAN+rVV10 single point in our DFT code, 2 runs (31 to 35 atoms): 88 to 97 s each on 16 vCPUs (AMD EPYC).", "r²SCAN+rVV10 single points on the whole and its two parts in our DFT code, 2 runs (31 to 35 atoms): 58 to 81 s each on 16 vCPUs (AMD EPYC).", "single point in r²SCAN+rVV10, in our DFT code, 2 runs (16 to 20 atoms): 113 to 184 s each on 8 vCPUs (Intel Xeon)."]}